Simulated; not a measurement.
{"formula": "CaMg2SbAs", "space_group": "P3m1", "property": "effective masses", "method": {"name": "r²SCAN+rVV10 without spin–orbit coupling or phonons, as the bare bands' conductivity masses, averaged over each edge's carriers at 300 K", "program": "The DFT code and BoltzTraP2 26.3.1", "known_error": "In our tests against HSE06 with spin–orbit coupling, r²SCAN's mean masses were 8% off for the electrons of 12 semiconductors and 13% off for the holes of nine, which were mostly too light."}, "notes": ["A carrier's mass is the harmonic mean over directions.", "The distance to the next band is the least at one k-point, among the states within 0.1 eV of the edge.", "Spin–orbit coupling on its heavy atoms can change the masses markedly.", "Spin–orbit coupling splits a degenerate valence top, and can make the holes' density-of-states mass lighter.", "The remaining notes are on the crystal's structure and ground state.", "The gap in r²SCAN+rVV10 is typically 20 to 30% too narrow, by our tests.", "With spin–orbit coupling a gap in r²SCAN+rVV10 is usually too narrow, so it needn't be nearer the real one than the gap without."], "values": {"electron_mass_mₑ": 0.38, "electron_masses_by_direction_mₑ": {"in the ab plane": 0.27, "along c": 2.1}, "electron_density_of_states_mass_mₑ": 1.5, "effective_density_of_conduction_states_at_300_K_per_cm3": 4.5e+19, "conduction_bottom_at": "M", "distance_to_the_next_conduction_band_eV": 1.05, "hole_mass_mₑ": 0.55, "hole_masses_by_direction_mₑ": {"in the ab plane": 0.46, "along c": 0.91}, "hole_density_of_states_mass_mₑ": 1.0, "effective_density_of_valence_states_at_300_K_per_cm3": 2.7e+19, "valence_top_at": "Γ", "distance_to_the_next_valence_band_eV": 0.0}, "structure": {"cell": {"a": 4.494, "c": 7.31}, "sites": [["Ca", "1a", 0, 0, 0], ["Mg", "1b", "1/3", "2/3", 0.3447], ["Mg", "1c", "2/3", "1/3", 0.6075], ["Sb", "1b", "1/3", "2/3", 0.7442], ["As", "1c", "2/3", "1/3", 0.2387]], "relaxed_in": "r²SCAN+rVV10", "starting_structure": "a calculated one from the Open Quantum Materials Database"}, "ground_state": {"method": "r²SCAN+rVV10", "program": "dft", "energy_above_hull_meV_per_atom": 24, "magnetic_order": "none"}, "notes_on_the_results": {"notes": ["Two bands meet at the valence top, to within 5 meV."]}, "run_times": {"this_property": ["r²SCAN+rVV10 single point with band energies, 3 runs (5 atoms, 100 k-points): from 6 s (bands at 1 k-point) to 15 s (bands at 228 k-points) on 4 vCPUs (AMD EPYC), summing to 32 s.", "r²SCAN+rVV10 single point with band energies, 4 runs (5 atoms, 100 k-points): from 8 s (bands at 252 k-points) to 9 s (bands at 256 k-points) on 16 vCPUs (AMD EPYC), summing to 33 s.", "BoltzTraP2, band interpolation and Boltzmann transport (5 atoms, 4 bands, 750 irreducible k-points): 28 s on 4 vCPUs (Intel Xeon).", "Together these used 13 vCPU-minutes."]}}